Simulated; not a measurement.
{"series": "Guests put into the same voids of amorphous Ir₄₅Ta₅₅, in which only the guest changes", "guest": "K", "host": "amorphous Ir₄₅Ta₅₅", "what": "One extra K atom, put in turn into each cell's roomiest void and the roomiest that lies 4.5 Å or more from that, and the lowest way that was found out of the place in which it comes to rest. That can be the site of a host atom, which it has pushed away. These are single hops, often uphill or with neighbours moving too, and not a path across the film.", "method": "Plane-wave PAW DFT in our DFT code, in neutral cells at the host's own lattice, with a Gaussian smearing of 0.1 eV and no vibrational terms. r²SCAN relaxed the atoms to about 0.025 eV/Å, and ran climbing-image elastic bands to 0.06, at the one k-point (¼, ¼, ¼) and without the program's default test that a top has only one unstable direction. Its energies are single points with a search for lower electronic states, on a shifted 2×2×2 mesh, with a smooth cutoff centred on 570 eV, and are extrapolated to no smearing. PBEsol and RPBE have the same structures, scaled to the host's volume in that functional, with no relaxation or search of their own, so a very low barrier can come out negative. They start from r²SCAN's state, or for a foreign guest from V to Ni afresh, with a moment on it.", "search": "The learned potential PET-MAD-S 1.6 let the guest fall, up to six times, to any lower state that it found within 2 Å or behind a barrier under 0.3 eV. It then pulled it in up to 16 directions until it rested in a well 2 Å or more away, and relaxed up to six of those paths. r²SCAN ran up to four of the lowest. From r²SCAN's start, another learned potential then made bands to up to 32 points around the guest, and r²SCAN ran up to three of the lowest. Where r²SCAN met a lower start, both searches proposed again from there, for up to six rounds in all. r²SCAN's lowest band from the last start that moves the guest 1.8 Å or more is given, with any that ends in a well preferred.", "definitions": "The solution energy is the cell's with the guest, less the host's and that of an atom of the guest's element. Where the host relaxed to a lower state once the guest was taken out, that state is the reference (host_settled_by_eV). The barrier is the path's top over its start, and the top over the element is the sum of those two. Any settling of the glass along the path counts in its top and end. An element's reference is its crystal, relaxed in each functional: body-centred cubic K. A rate is (kT/h) exp(−barrier/kT), with that prefactor assumed, for a guest that is already at the start. It ignores the hop back, and so is no rate of diffusion. Neighbours lie within 0.45 Å of the sum of the two covalent radii. Charges and volumes are Bader's, and are null where the program warned of unstable basins at or beside the guest, and for Be, whose charges proved erratic. Moments are Hirshfeld's, and in a host that is otherwise no magnet a small one on the cell alone may be an artefact. atoms_near lists those within 3.6 Å of the guest, by their x, y and z from it in Å. band is at the one k-point, and gives each image's distance of the guest from its start in Å, and its energy in eV. Of the other bands, an unfinished one was usually stopped as too high, so its top is no saddle, and one to no well ends under 0.05 eV below its top. band's_warnings are the program's own codes. estimated_change_at_a_relaxed_volume_eV comes from the pressures and the bulk modulus, and isn't included in any value.", "lab_check": "This missed its check. In 16 scored cases in glasses of metals alone, the main method's mean barrier was on average 48% from the measured activation energy of diffusion (Hahn et al., 1987; Dörner and Mehrer, 1991; Sharma et al., 1994; Faupel et al., 2003; Rigoni et al., 2024), and too low in all, where our mark was 20%. So these single hops' barriers and rates shouldn't be taken for those of long-range diffusion. Changes between guests in one glass were off by a mean of 0.18 eV, or 65% of their measured size, and 8 of the 8 over 0.3 eV had the right sign. Ag's mean barrier in CuZr was 32% over a doubtful measurement that we had set aside beforehand. No solution energy was checked.", "known_errors": "Sites differ, so in nitrides and carbides a case's mean solution energy has a standard error of about 0.24 eV (34% of its typical size), and its mean barrier one of 0.23 eV (18%). In other hosts those are 0.16 eV (26%) and 0.18 eV (16%). A missed path leaves a barrier too high, and a missed site leaves a solution energy too high and usually its barrier too low. A settling of the glass that no run exposed counts as binding, and leaves a solution energy too low. The later rounds of the search lowered the first round's top by over 0.1 eV in 161 of 791 voids. In 5% of hops the motion across the top is chiefly the host's, so the barrier of the guest's own step may differ. In 15 cases, a search twice as hard from another seed moved 90 solution energies by a mean of 0.24 eV (31% of their mean size): 22 down and 14 up by over 0.1 eV, and at worst by 2.0. It moved 88 barriers by a mean of 0.29 eV (22% of their mean size): 22 down and 24 up by over 0.1 eV, and at worst by 2.5. It moved those 15 cases' mean barriers by a mean of 0.16 eV (12% of their mean size). Going from the one k-point to the mesh moved 1309 barriers of voids and vacancies by a mean of 0.05 eV (5% of their mean size), and a 3×3×3 mesh then moved 16 voids' barriers by a mean of 0.02 eV (1% of their mean size). VASP's r²SCAN, on the same structures, differed from 23 barriers by a mean of 0.005 eV (0.5% of their mean size). The test of a top's order left 13 voids' barriers unchanged, 12 of them in metallic glasses. Three more, in trial cells of nitrides, gave no comparison, as the repeat found a lower start. No larger cell was tried.", "the_host": {"cells": "3 periodic cells with no surface, chosen from four or five for a low energy and no strong Bragg peak, though so small a cell can be partly ordered or demixed. Learned potentials quenched them from the melt (NEP89, under 1 GPa, at about 40 and 100 K/ps; PET-MAD-S 1.6 at about 70 K/ps). The learned PET-MAD-S 1.6 annealed each briefly and kept whichever of 630 or more local disturbances, swaps of unlike atoms among them, lowered it, and r²SCAN relaxed it to about zero stress. Such a glass can still settle further, and a deposited film can be more porous, less pure or crystalline.", "atoms_in_a_cell": {"Ir": 45, "Ta": 55}, "in_r²SCAN_without_spin": {"density_g_cm3": 18.39, "one_cell's_rough_bulk_modulus_GPa": 260, "states_at_the_Fermi_level_per_eV_and_atom": 0.63, "mean_Bader_charges_e": {"Ir": -1.43, "Ta": 1.17}}}, "over_the_voids": {"solution_energy_eV": {"count": 6, "mean": {"r²SCAN": 5.0, "PBEsol": 4.79, "RPBE": 5.09}, "r²SCAN's_range": [3.72, 5.74], "r²SCAN's_standard_error": 0.28, "methods'_agreement_beyond_0.05_eV": {"on_each_member's_sign": {"agree": 6, "disagree": 0}, "on_each_pair's_order": {"agree": 13, "disagree": 1, "too_close_to_tell": 1}}}, "barrier_eV": {"count": 6, "mean": {"r²SCAN": 2.33, "PBEsol": 2.24, "RPBE": 2.18}, "r²SCAN's_range": [0.25, 4.56], "r²SCAN's_standard_error": 0.61, "methods'_agreement_beyond_0.05_eV": {"on_each_member's_sign": {"agree": 6, "disagree": 0}, "on_each_pair's_order": {"agree": 15, "disagree": 0}}}, "top_over_the_element_eV": {"count": 6, "mean": {"r²SCAN": 7.33, "PBEsol": 7.03, "RPBE": 7.27}, "r²SCAN's_range": [5.44, 9.81], "r²SCAN's_standard_error": 0.58, "methods'_agreement_beyond_0.05_eV": {"on_each_member's_sign": {"agree": 6, "disagree": 0}, "on_each_pair's_order": {"agree": 14, "disagree": 0, "too_close_to_tell": 1}}}}, "voids": [{"cell": 1, "solution_energy_eV": {"r²SCAN": 5.74, "PBEsol": 5.65, "RPBE": 5.91}, "barrier_eV": {"r²SCAN": 1.34, "PBEsol": 1.16, "RPBE": 1.2}, "top_over_the_element_eV": {"r²SCAN": 7.09, "PBEsol": 6.81, "RPBE": 7.1}, "end_over_start_eV": {"r²SCAN": -0.55, "PBEsol": -0.71, "RPBE": -0.57}, "log10_of_the_hop's_rate_per_s": {"100 °C": {"r²SCAN": -5.3, "PBEsol": -2.8, "RPBE": -3.3, "spread": 2.5}, "400 °C": {"r²SCAN": 3.1, "PBEsol": 4.4, "RPBE": 4.2, "spread": 1.3}}, "in_r²SCAN": {"start's_distance_from_the_void_Å": 1.3, "at_the_start": {"neighbours": {"Ir": {"count": 6, "shortest_Å": 2.76, "mean_Å": 3.45}, "Ta": {"count": 11, "shortest_Å": 2.63, "mean_Å": 3.21}}, "charge_e": 0.48, "volume_Å³": 13.7, "moment_μB": 0.0, "atoms_near": "Ta 0.02 -0.03 2.63; Ir -0.60 1.89 -1.92; Ta 2.73 0.71 0.61; Ta -0.66 -1.87 -2.21; Ta -2.17 -2.22 0.22; Ta 0.61 -3.09 0.15; Ta -1.26 2.88 0.47; Ir 2.61 -1.76 -0.96; Ta 1.89 -0.01 -2.71; Ta -2.66 -0.03 -2.00; Ir 2.16 -1.72 1.85; Ta -3.21 0.58 0.80; Ta 1.55 3.03 -0.65"}, "host_atoms_displaced_over_1_Å_at_the_start": {"Ir": 1}, "rise_in_the_cell's_pressure_on_insertion_GPa": 3.87, "estimated_change_at_a_relaxed_volume_eV": {"solution_energy": -0.31, "barrier": -0.02}, "at_the_top": {"neighbours": {"Ir": {"count": 4, "shortest_Å": 2.73, "mean_Å": 3.17}, "Ta": {"count": 12, "shortest_Å": 2.69, "mean_Å": 3.43}}, "charge_e": 0.5, "volume_Å³": 14.3, "moment_μB": 0.0, "atoms_near": "Ta -0.97 -0.28 2.49; Ir -1.43 1.63 -1.65; Ta 1.02 -0.34 -2.70; Ir 1.85 -2.13 -0.83; Ta 2.18 0.44 2.10; Ta 0.79 2.93 -0.38; Ta -1.51 -2.03 -1.95; Ir 1.22 -2.08 2.23; Ta -0.26 -3.25 0.37; Ta -2.05 2.59 0.77"}, "moving_most_across_the_top": "Ta, 3.1 Å from the guest", "at_the_end": {"neighbours": {"Ir": {"count": 6, "shortest_Å": 2.94, "mean_Å": 3.1}, "Ta": {"count": 11, "shortest_Å": 2.8, "mean_Å": 3.4}}, "charge_e": 0.55, "volume_Å³": 13.6, "moment_μB": 0.0}, "jump_Å": 2.23, "neighbours_left_behind": 7, "other_atoms_that_moved_over_1_Å": ["Ta 2.3", "Ir 1.9"], "band": [[0.0, 0.0], [0.3, 0.2], [0.5, 0.62], [0.7, 1.01], [0.9, 1.23], [1.2, 0.79], [1.6, 0.34], [2.0, -0.05], [2.1, -0.19], [2.2, -0.53], [2.2, -0.65]], "other_bands'_tops_eV": ["2.90 (unfinished)"], "moved_with_spin": false, "rise_in_the_cell's_pressure_from_start_to_top_GPa": 0.12}}, {"cell": 1, "took_the_site_of_a_host_atom": "Ta", "solution_energy_eV": {"r²SCAN": 5.25, "PBEsol": 5.3, "RPBE": 5.31}, "barrier_eV": {"r²SCAN": 4.56, "PBEsol": 4.42, "RPBE": 4.35}, "top_over_the_element_eV": {"r²SCAN": 9.81, "PBEsol": 9.72, "RPBE": 9.66}, "end_over_start_eV": {"r²SCAN": 2.62, "PBEsol": 2.62, "RPBE": 2.52}, "log10_of_the_hop's_rate_per_s": {"100 °C": {"r²SCAN": -48.7, "PBEsol": -46.8, "RPBE": -45.9, "spread": 2.8}, "400 °C": {"r²SCAN": -21.0, "PBEsol": -20.0, "RPBE": -19.4, "spread": 1.6}}, "in_r²SCAN": {"start's_distance_from_the_void_Å": 3.0, "at_the_start": {"neighbours": {"Ir": {"count": 6, "shortest_Å": 2.85, "mean_Å": 3.19}, "Ta": {"count": 10, "shortest_Å": 2.83, "mean_Å": 3.33}}, "charge_e": 0.56, "volume_Å³": 14.2, "moment_μB": 0.0, "atoms_near": "Ta 2.29 0.04 -1.66; Ir -1.92 0.29 2.08; Ir -0.21 0.25 -2.85; Ta 0.80 -0.61 2.75; Ir 1.10 -2.37 -1.58; Ta -0.14 2.57 1.72; Ta -2.64 1.74 -0.04; Ir -2.63 -0.17 -1.79; Ir -1.20 -2.39 2.10; Ta -1.03 -3.24 -0.34; Ta 1.62 -2.84 0.99; Ta 2.45 2.54 -0.07; Ta -3.25 -1.42 0.53"}, "host_atoms_displaced_over_1_Å_at_the_start": {"Ir": 1, "Ta": 1}, "rise_in_the_cell's_pressure_on_insertion_GPa": 4.52, "estimated_change_at_a_relaxed_volume_eV": {"barrier": -0.14}, "at_the_top": {"neighbours": {"Ir": {"count": 9, "shortest_Å": 2.69, "mean_Å": 3.26}, "Ta": {"count": 10, "shortest_Å": 2.6, "mean_Å": 3.54}}, "charge_e": 0.54, "volume_Å³": 13.7, "moment_μB": 0.0, "atoms_near": "Ta -1.11 -1.62 1.71; Ir 2.20 0.54 -1.44; Ta 2.58 -0.49 1.23; Ta -2.61 0.74 1.10; Ir -0.54 -0.17 -2.92; Ir -2.65 -0.84 -1.13; Ir -2.01 1.95 -1.37; Ta 1.88 2.53 0.14; Ir 0.44 2.55 -2.12; Ir -0.90 2.54 2.19; Ir 1.33 -3.13 -0.77"}, "moving_most_across_the_top": "Ta, 3.2 Å from the guest", "at_the_end": {"neighbours": {"Ir": {"count": 8, "shortest_Å": 2.81, "mean_Å": 3.32}, "Ta": {"count": 9, "shortest_Å": 2.82, "mean_Å": 3.43}}, "charge_e": 0.58, "volume_Å³": 14.8, "moment_μB": 0.0}, "jump_Å": 2.53, "neighbours_left_behind": 8, "other_atoms_that_moved_over_1_Å": ["Ir 2.9", "Ta 2.7", "Ta 1.6", "Ir 1.4"], "band": [[0.0, 0.0], [0.2, 0.52], [0.4, 1.83], [0.9, 2.25], [1.5, 2.92], [2.0, 4.01], [2.4, 4.56], [2.6, 4.37], [2.6, 3.82], [2.6, 2.86], [2.5, 2.61]], "other_bands'_tops_eV": ["3.94 (to no well)"], "moved_with_spin": false, "rise_in_the_cell's_pressure_from_start_to_top_GPa": 0.7}}, {"cell": 2, "solution_energy_eV": {"r²SCAN": 5.2, "PBEsol": 5.04, "RPBE": 5.38}, "barrier_eV": {"r²SCAN": 2.0, "PBEsol": 2.08, "RPBE": 1.88}, "top_over_the_element_eV": {"r²SCAN": 7.19, "PBEsol": 7.12, "RPBE": 7.26}, "end_over_start_eV": {"r²SCAN": 1.88, "PBEsol": 1.98, "RPBE": 1.81}, "log10_of_the_hop's_rate_per_s": {"100 °C": {"r²SCAN": -14.1, "PBEsol": -15.2, "RPBE": -12.5, "spread": 2.7}, "400 °C": {"r²SCAN": -1.8, "PBEsol": -2.4, "RPBE": -0.9, "spread": 1.5}}, "in_r²SCAN": {"start's_distance_from_the_void_Å": 0.7, "at_the_start": {"neighbours": {"Ir": {"count": 7, "shortest_Å": 2.71, "mean_Å": 3.03}, "Ta": {"count": 8, "shortest_Å": 2.52, "mean_Å": 3.24}}, "charge_e": 0.46, "volume_Å³": 12.4, "moment_μB": 0.0, "atoms_near": "Ta -0.77 0.07 -2.40; Ir 2.50 0.04 1.04; Ta 0.94 -2.30 1.13; Ir 1.15 2.47 0.28; Ir -2.02 -1.89 0.24; Ta -2.30 0.74 1.73; Ta 2.33 0.94 -1.65; Ir -0.71 -1.16 2.71; Ir -2.83 0.77 -0.78; Ir -0.43 -2.79 -1.60; Ta -1.24 3.06 -0.60; Ta 0.76 1.30 3.07"}, "host_atoms_displaced_over_1_Å_at_the_start": {"Ir": 2}, "rise_in_the_cell's_pressure_on_insertion_GPa": 3.65, "estimated_change_at_a_relaxed_volume_eV": {"solution_energy": -0.24, "barrier": -0.21}, "at_the_top": {"neighbours": {"Ir": {"count": 8, "shortest_Å": 2.65, "mean_Å": 3.35}, "Ta": {"count": 9, "shortest_Å": 2.61, "mean_Å": 3.35}}, "charge_e": 0.49, "volume_Å³": 13.7, "moment_μB": 0.0, "atoms_near": "Ta -1.93 -1.75 0.00; Ir 1.73 0.31 -1.99; Ta 1.65 -1.52 1.44; Ir -1.08 1.41 2.25; Ta -0.64 1.06 -2.70; Ir -2.63 1.61 -0.15; Ta -0.40 3.11 0.28; Ta 2.64 1.75 0.14; Ir -2.10 -1.25 -2.50; Ir -0.22 -3.39 1.04"}, "moving_most_across_the_top": "Ta, 5.1 Å from the guest", "at_the_end": {"neighbours": {"Ir": {"count": 9, "shortest_Å": 2.7, "mean_Å": 3.4}, "Ta": {"count": 9, "shortest_Å": 2.64, "mean_Å": 3.35}}, "charge_e": 0.5, "volume_Å³": 13.8, "moment_μB": 0.0}, "jump_Å": 2.85, "neighbours_left_behind": 7, "other_atoms_that_moved_over_1_Å": ["Ta 1.1"], "band": [[0.0, 0.0], [0.5, 0.23], [1.1, 0.45], [1.6, 0.62], [2.1, 1.07], [2.5, 1.37], [2.9, 1.43], [2.9, 1.62], [2.9, 1.87], [2.9, 2.06], [2.9, 1.99]], "other_bands'_tops_eV": ["2.35 (unfinished)"], "moved_with_spin": false, "rise_in_the_cell's_pressure_from_start_to_top_GPa": 1.25}}, {"cell": 2, "took_the_site_of_a_host_atom": "Ir", "solution_energy_eV": {"r²SCAN": 4.88, "PBEsol": 4.51, "RPBE": 4.96}, "barrier_eV": {"r²SCAN": 2.56, "PBEsol": 2.64, "RPBE": 2.43}, "top_over_the_element_eV": {"r²SCAN": 7.44, "PBEsol": 7.15, "RPBE": 7.39}, "end_over_start_eV": {"r²SCAN": 1.6, "PBEsol": 1.68, "RPBE": 1.5}, "log10_of_the_hop's_rate_per_s": {"100 °C": {"r²SCAN": -21.6, "PBEsol": -22.8, "RPBE": -19.9, "spread": 2.9}, "400 °C": {"r²SCAN": -6.0, "PBEsol": -6.6, "RPBE": -5.0, "spread": 1.6}}, "in_r²SCAN": {"start's_distance_from_the_void_Å": 1.4, "at_the_start": {"neighbours": {"Ir": {"count": 6, "shortest_Å": 2.9, "mean_Å": 3.2}, "Ta": {"count": 10, "shortest_Å": 2.65, "mean_Å": 3.17}}, "charge_e": 0.52, "volume_Å³": 13.2, "moment_μB": 0.0, "atoms_near": "Ta 2.04 -0.36 1.66; Ta -2.40 -1.16 -1.02; Ir -2.42 -0.09 1.60; Ir 2.13 -2.05 -0.22; Ta -2.05 1.84 -1.26; Ta 0.95 2.12 -2.04; Ir -0.79 -0.57 -2.96; Ir 2.92 0.69 -0.88; Ta -0.94 1.90 2.30; Ta 2.03 2.33 0.93; Ta -1.37 -2.74 1.26; Ta -0.04 -3.01 -1.48; Ir -0.51 3.34 0.03; Ta 1.70 -0.85 -2.81"}, "host_atoms_displaced_over_1_Å_at_the_start": {"Ir": 4, "Ta": 1}, "rise_in_the_cell's_pressure_on_insertion_GPa": 3.08, "estimated_change_at_a_relaxed_volume_eV": {"solution_energy": -0.17, "barrier": -0.17}, "at_the_top": {"neighbours": {"Ir": {"count": 7, "shortest_Å": 2.77, "mean_Å": 3.4}, "Ta": {"count": 9, "shortest_Å": 2.63, "mean_Å": 3.35}}, "charge_e": 0.54, "volume_Å³": 14.4, "moment_μB": 0.0, "atoms_near": "Ta -0.15 0.38 2.60; Ir 2.26 1.60 0.15; Ta -1.15 -2.45 -0.90; Ta 0.73 -0.14 -2.83; Ir 0.30 -2.23 2.09; Ir -1.80 -0.22 -2.49; Ta 0.21 2.89 -1.21; Ta -3.28 -0.31 -0.44; Ir 1.25 -2.44 -1.89; Ta -2.41 -1.94 1.76; Ta 0.88 2.96 1.85"}, "moving_most_across_the_top": "the guest", "at_the_end": {"neighbours": {"Ir": {"count": 6, "shortest_Å": 2.69, "mean_Å": 3.06}, "Ta": {"count": 11, "shortest_Å": 2.7, "mean_Å": 3.5}}, "charge_e": 0.56, "volume_Å³": 13.8, "moment_μB": 0.0}, "jump_Å": 2.16, "neighbours_left_behind": 6, "other_atoms_that_moved_over_1_Å": ["Ir 2.3", "Ir 2.0", "Ta 1.7", "Ta 1.0"], "band": [[0.0, 0.0], [0.3, 0.23], [0.5, 0.35], [0.6, 0.81], [0.6, 1.7], [0.7, 2.24], [0.8, 2.34], [1.5, 2.44], [1.9, 2.25], [2.1, 1.92], [2.2, 1.62]], "other_bands'_tops_eV": ["3.14 (unfinished)"], "moved_with_spin": false, "rise_in_the_cell's_pressure_from_start_to_top_GPa": 1.22}}, {"cell": 3, "solution_energy_eV": {"r²SCAN": 5.18, "PBEsol": 4.76, "RPBE": 5.18}, "barrier_eV": {"r²SCAN": 0.25, "PBEsol": 0.12, "RPBE": 0.17}, "top_over_the_element_eV": {"r²SCAN": 5.44, "PBEsol": 4.87, "RPBE": 5.35}, "end_over_start_eV": {"r²SCAN": -0.18, "PBEsol": 0.11, "RPBE": -0.05}, "log10_of_the_hop's_rate_per_s": {"100 °C": {"r²SCAN": 9.5, "PBEsol": 11.3, "RPBE": 10.6, "spread": 1.8}, "400 °C": {"r²SCAN": 11.3, "PBEsol": 12.3, "RPBE": 11.9, "spread": 1.0}}, "in_r²SCAN": {"start's_distance_from_the_void_Å": 0.6, "at_the_start": {"neighbours": {"Ir": {"count": 7, "shortest_Å": 2.69, "mean_Å": 3.13}, "Ta": {"count": 10, "shortest_Å": 2.76, "mean_Å": 3.46}}, "charge_e": 0.58, "volume_Å³": 13.9, "moment_μB": 0.0, "atoms_near": "Ir 0.59 1.55 -2.11; Ta -2.22 -1.33 -0.97; Ir 1.98 -2.10 0.50; Ir -0.99 2.28 1.73; Ta -0.43 -2.18 2.13; Ir -2.67 -0.07 1.54; Ta 2.89 0.68 0.92; Ir 1.39 -0.41 2.86; Ta 1.05 3.07 0.01; Ir 0.30 -0.88 -3.28; Ta 2.97 -0.50 -1.88; Ir -0.62 -3.47 -0.48; Ta -0.96 0.38 3.42"}, "host_atoms_displaced_over_1_Å_at_the_start": {"Ir": 3, "Ta": 1}, "rise_in_the_cell's_pressure_on_insertion_GPa": 3.31, "estimated_change_at_a_relaxed_volume_eV": {"solution_energy": -0.21, "barrier": 0.04}, "at_the_top": {"neighbours": {"Ir": {"count": 7, "shortest_Å": 2.74, "mean_Å": 3.09}, "Ta": {"count": 9, "shortest_Å": 2.79, "mean_Å": 3.42}}, "charge_e": 0.58, "volume_Å³": 13.8, "moment_μB": 0.0, "atoms_near": "Ir 0.64 1.82 -1.95; Ta -2.26 -1.07 -1.25; Ir 2.22 -1.61 0.75; Ir -0.93 2.31 1.49; Ta -0.42 -1.79 2.36; Ir -2.61 0.07 1.76; Ir -0.03 -0.69 -3.20; Ta 2.95 1.07 1.11; Ir 1.39 0.01 3.04; Ir -0.52 -3.31 -0.19; Ta 1.13 3.25 0.19; Ta 1.54 -2.41 -2.00; Ta 3.10 -0.12 -1.67"}, "moving_most_across_the_top": "Ir, 2.9 Å from the guest", "at_the_end": {"neighbours": {"Ir": {"count": 6, "shortest_Å": 2.78, "mean_Å": 3.12}, "Ta": {"count": 11, "shortest_Å": 2.76, "mean_Å": 3.45}}, "charge_e": 0.51, "volume_Å³": 13.5, "moment_μB": 0.0}, "jump_Å": 2.74, "neighbours_left_behind": 7, "other_atoms_that_moved_over_1_Å": ["Ir 2.0", "Ta 1.6", "Ir 1.5", "Ta 1.4"], "band": [[0.0, 0.0], [0.3, 0.07], [0.4], [0.7, 0.4], [0.9, 0.37], [1.2, -0.18], [1.2, -0.13], [1.8, 0.18], [2.3, -0.01], [2.6, -0.03], [2.7, -0.21]], "moved_with_spin": false, "rise_in_the_cell's_pressure_from_start_to_top_GPa": -0.31}}, {"cell": 3, "solution_energy_eV": {"r²SCAN": 3.72, "PBEsol": 3.48, "RPBE": 3.81}, "barrier_eV": {"r²SCAN": 3.29, "PBEsol": 3.04, "RPBE": 3.03}, "top_over_the_element_eV": {"r²SCAN": 7.01, "PBEsol": 6.52, "RPBE": 6.84}, "end_over_start_eV": {"r²SCAN": 2.23, "PBEsol": 2.07, "RPBE": 2.08}, "log10_of_the_hop's_rate_per_s": {"100 °C": {"r²SCAN": -31.5, "PBEsol": -28.2, "RPBE": -28.0, "spread": 3.5}, "400 °C": {"r²SCAN": -11.5, "PBEsol": -9.6, "RPBE": -9.5, "spread": 2.0}}, "in_r²SCAN": {"start's_distance_from_the_void_Å": 1.5, "at_the_start": {"neighbours": {"Ir": {"count": 7, "shortest_Å": 2.84, "mean_Å": 3.14}, "Ta": {"count": 9, "shortest_Å": 2.99, "mean_Å": 3.5}}, "charge_e": 0.59, "volume_Å³": 14.3, "moment_μB": 0.0, "atoms_near": "Ir 0.86 -2.60 -0.75; Ir -2.52 0.98 -1.19; Ta -2.72 -0.38 1.18; Ir -0.05 0.34 2.97; Ir 2.74 0.58 1.06; Ta 1.21 2.30 -1.59; Ta 2.82 -0.26 -1.37; Ir -0.75 -2.16 2.24; Ir -0.57 3.23 0.08; Ta -0.98 0.32 -3.27; Ta -1.81 -3.07 0.05"}, "host_atoms_displaced_over_1_Å_at_the_start": {"Ir": 4, "Ta": 4}, "rise_in_the_cell's_pressure_on_insertion_GPa": 3.45, "estimated_change_at_a_relaxed_volume_eV": {"solution_energy": -0.23, "barrier": -0.05}, "at_the_top": {"neighbours": {"Ir": {"count": 9, "shortest_Å": 2.61, "mean_Å": 3.19}, "Ta": {"count": 8, "shortest_Å": 2.95, "mean_Å": 3.48}}, "charge_e": 0.58, "volume_Å³": 13.7, "moment_μB": 0.0, "atoms_near": "Ir 0.33 -0.18 2.59; Ir 0.60 -0.88 -2.56; Ir -0.66 2.42 1.37; Ta -2.01 -1.31 -1.71; Ta 2.63 -1.18 -0.86; Ir -1.00 1.39 -2.53; Ir 2.27 2.06 -0.72; Ir 0.73 -2.78 1.46; Ta -2.90 1.32 -0.63; Ir 0.17 -3.18 -1.11; Ta -2.33 0.79 2.43; Ta 1.88 2.25 2.02"}, "moving_most_across_the_top": "Ta, 4.9 Å from the guest", "at_the_end": {"neighbours": {"Ir": {"count": 9, "shortest_Å": 2.53, "mean_Å": 3.17}, "Ta": {"count": 8, "shortest_Å": 2.97, "mean_Å": 3.46}}, "charge_e": 0.59, "volume_Å³": 13.7, "moment_μB": 0.0}, "jump_Å": 2.63, "neighbours_left_behind": 8, "other_atoms_that_moved_over_1_Å": ["Ir 2.8", "Ir 2.2", "Ir 2.0", "Ta 2.0", "Ir 1.3"], "band": [[0.0, 0.0], [0.7, 0.47], [0.8, 0.57], [1.2, 1.98], [1.3, 2.98], [1.5, 2.81], [1.9, 3.07], [2.3, 3.28], [2.6, 3.1], [2.8, 2.72], [2.6, 2.2]], "other_bands'_tops_eV": ["3.50", "2.69 (to no well)"], "moved_with_spin": false, "rise_in_the_cell's_pressure_from_start_to_top_GPa": 0.38}}], "run_times": ["a search for paths on the learned potential PET-MAD-S 1.6 (101 atoms): 6,352 s on 16 vCPUs (AMD EPYC).", "r²SCAN relaxations and elastic bands in our DFT code, for a guest in a void, 7 runs (101 atoms): 57 to 261 s each on one H100.", "searches for saddles and their ends with a learned potential, and not DFT, 6 runs (101 atoms): 2 to 32 s each on one shared H100.", "searches for lower electronic states, and single points in r²SCAN, PBEsol and RPBE, in our DFT code, 7 runs (100 to 101 atoms): 60 to 202 s each on one H100.", "r²SCAN relaxation of an element's crystal in our DFT code (1 atoms): 18 s on 8 vCPUs (AMD EPYC 9755).", "PBEsol relaxation of an element's crystal in our DFT code (1 atoms): 13 s on 8 vCPUs (AMD EPYC 9755).", "RPBE relaxation of an element's crystal in our DFT code (1 atoms): 11 s on 8 vCPUs (AMD EPYC 9755).", "searches for lower electronic states, and single points in r²SCAN, PBEsol and RPBE, in our DFT code, 2 runs (100 atoms): 58 to 59 s each on one H200."]}